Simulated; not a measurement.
{"formula": "YNi5", "space_group": "P6/mmm", "property": "surface energy and work function", "of": {"face": "(1 0 -1 1)", "terminations": ["half a plane of Ni, with Ni at 0.48 Å and Ni at 0.95 Å beneath it as cut", "half a plane of Ni, with YNi2 at 0.95 Å beneath it as cut"]}, "method": {"name": "r²SCAN on a slab", "program": "dft", "known_error": "In our r²SCAN tests on four faces of Fe and Ni, work functions were 0.25 to 1.0 eV too low, and Fe's mean surface energy matched measurement; other magnets' are untested."}, "notes": ["The slab was started in the crystal's magnetic order, and no other was tried at the face.", "The surface stress is rough: in our test on one face of a metal, it went from 0.8 to 1.9 N/m with the mesh and the thickness.", "The moments are sizes, for each element's outermost atoms, however deep those lie. Each is within a sphere whose radius is about 0.4 of its atom's shortest bond, so a change in that bond at the face changes the value by that alone.", "The cut leaves half of one plane on each side, and a face that ends in a whole plane can have very different values.", "The cut breaks 34.2 Ni–Ni (2.40 to 2.80 Å) and 30.6 Y–Ni (2.80 to 3.11 Å) bonds per nm², for the two new faces together.", "The slab's two sides differ, so its energy and stress are their means, and any pair of numbers is in the order of the terminations.", "The slab is bare and stoichiometric. A learned potential (PET-OMat) chose its cut and starting positions, from which r²SCAN relaxed it, with its middle held. A reconstruction may have been missed, and no other thickness was tried.", "The remaining notes are on the crystal's structure and ground state.", "r²SCAN can give a metal moments that are too large, or that the real one lacks, and can choose the wrong order."], "values": {"mean_surface_energy_J_per_m2": 2.18, "work_function_eV": [4.27, 3.89], "mean_tensile_surface_stress_averaged_over_directions_N_per_m": 1.5, "outer_atoms_move_out_from_slab_middle_A": [{"Ni": -0.16}, {"Ni": -0.18}], "moment_within_spheres_of_topmost_atoms_μB": [{"Ni": 0.7}, {"Ni": 0.56}], "their_moment_within_spheres_in_the_crystal_μB": [{"Ni": 0.4}, {"Ni": 0.4}]}, "structure": {"cell": {"a": 4.842, "c": 3.913}, "sites": [["Y", "1a", 0, 0, 0], ["Ni", "2c", "1/3", "2/3", 0], ["Ni", "3g", 0.5, 0, 0.5]], "relaxed_in": "r²SCAN", "starting_structure": "a measured one from the Crystallography Open Database", "slab": {"atoms": 48, "thickness_A": 11.4, "surface_cell": {"a": 6.23, "b": 9.26, "gamma": 74.6}}}, "ground_state": {"method": "r²SCAN", "program": "dft", "energy_above_hull_meV_per_atom": 0, "magnetic_order": "ferromagnetic"}, "notes_on_the_results": {"notes": ["Another cut of this face gives 2.18 J/m², as the mean of its two sides.", "Another cut of this face gives 2.21 J/m²."]}, "run_times": {"this_property": ["The learned potential PET-OMat, first guess at the structure, which DFT may not use (6 atoms): 7 s on 4 vCPUs (AMD EPYC).", "The learned potential PET-OMat, screening and relaxations of candidate slabs, 3 runs (at most 96 atoms): from 33 s (1 face) to 1.8 min (12 faces) on 16 vCPUs, summing to 3.0 min.", "r²SCAN relaxation in a fixed cell, 5 runs (spin-polarised, cell with vacuum, 4 steps): from 29 s (18 atoms, 64 k-points) to 5.9 min (48 atoms, 24 k-points) on 16 vCPUs (AMD EPYC), summing to 13 min.", "r²SCAN single point, 7 runs (spin-polarised): from 24 s (18 atoms, 144 k-points, cell with vacuum) to 11 min (48 atoms, 54 k-points, cell with vacuum) on 16 vCPUs (AMD EPYC), summing to 23 min.", "r²SCAN single point, 2 runs (6 atoms, spin-polarised): 21 s (2,448 k-points) and 79 s (2,688 k-points) on 4 vCPUs (AMD EPYC).", "Together these used 11 vCPU-hours.", "These runs were for 5 cuts of its faces together."]}}